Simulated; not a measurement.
{"formula": "PtCr2Te6", "space_group": "P-31m", "property": "orbital make-up of the electronic states", "method": {"name": "r²SCAN+rVV10, with Löwdin's projections of the states", "program": "our DFT code", "known_error": "In our tests on 61 crystals, our DFT code and VASP agreed within 0.05 eV on a centre and 1 point on a share nine times in ten, but another choice of orbitals often changes a share by 10 to 60% of itself, and typically moves a centre by 0.1 eV, or by 0.3 for an early metal's d and 0.7 for a metal's p."}, "notes": ["Our DFT code projects the states on free atoms' orbitals, made orthogonal by Löwdin's method, and our own script averages over energy, so counts and shares are approximate.", "A shell's centre is the mean energy of the middle 80% of its filled states, over all its element's atoms, and its marks are the means around their 10% and 90% points. Its count includes its share of the bonds, so a formally empty shell has one too.", "Energies are from the Fermi level, and states are counted down to −12 eV, or −17 for Cr 3d, Te 5s and Te 5p. A shell may have gaps between its marks, so its centre is a mean and needn't be a level. Weight in a distant band can pull a mark far out, and the centre too.", "Densities of states are of both spins, and are converged to about 5%, except beside narrow peaks and in dips. Those at the Fermi level are averaged over about 0.1 eV, so beside a steep edge they take in its tail.", "The rest of the states lies in shells that aren't named, such as most elements' outer s, or in no orbital, as between the atoms. Most metals' empty p shells aren't projected on, so their neighbours' counts and shares take in part of that weight.", "These states are calculated without spin–orbit coupling, which would split Pt 5d and Te 5p.", "The remaining notes are on the crystal's structure and ground state.", "r²SCAN+rVV10 can give a metal moments that are too large, or that the real one lacks, and can choose the wrong order."], "values": {"filled_shells": {"Pt 5d": {"electrons_per_atom": 8.9, "centre_eV": -3.92, "lower_mark_eV": -5.5, "upper_mark_eV": -1.9}, "Cr 3d": {"electrons_per_atom": 4.9, "centre_eV": -1.94, "lower_mark_eV": -4.2, "upper_mark_eV": -0.8}, "Te 5s": {"electrons_per_atom": 1.9, "centre_eV": -11.23, "lower_mark_eV": -12.2, "upper_mark_eV": -7.6}, "Te 5p": {"electrons_per_atom": 4.2, "centre_eV": -2.81, "lower_mark_eV": -5.2, "upper_mark_eV": -0.7}}, "states_at_the_fermi_level_per_eV_per_atom": 0.44, "mean_states_per_eV_per_atom_in_ranges_from_the_fermi_level": {"−1.5 to 0 eV": 0.79, "−0.3 to 0 eV": 0.47, "0 to 0.3 eV": 0.36, "0 to 1.5 eV": 0.3}, "shares_at_the_fermi_level_percent": {"Te 5p": 78, "Cr 3d": 14, "Pt 5d": 4, "Te 5s": 1, "the rest": 3}, "states_at_the_fermi_level_per_eV_per_atom_of_its_element": {"Pt 5d": 0.16, "Cr 3d": 0.28, "Te 5s": 0.008, "Te 5p": 0.52}}, "structure": {"cell": {"a": 6.813, "c": 5.835}, "sites": [["Pt", "1a", 0, 0, 0], ["Cr", "2c", "1/3", "2/3", 0], ["Te", "6k", 0.3324, 0, 0.2516]], "relaxed_in": "r²SCAN+rVV10", "starting_structure": "a calculated one from the Alexandria database"}, "ground_state": {"method": "r²SCAN+rVV10", "program": "our DFT code", "energy_above_hull_meV_per_atom": 26, "magnetic_order": "antiferromagnetic"}, "notes_on_the_results": {"notes": ["Within 1.5 eV of the Fermi level the density of states, per eV and atom and averaged over about 0.1 eV, is highest (1.48) at the lower end of that range. Within 1.5 eV of the Fermi level it is lowest (0.12) at +0.65 eV."]}, "run_times": {"this_property": ["Our DFT code, r²SCAN+rVV10 single point with density of states (18 atoms, 108 k-points, 726-point k-mesh for the density of states, spin-polarised): 97 s on 16 vCPUs (AMD EPYC)."]}}